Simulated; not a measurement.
{"formula": "Mn4SnO8", "space_group": "C2/m", "property": "magnetic ground state among collinear orders", "method": {"name": "r²SCAN+U (U = 1.7 eV on Mn)", "program": "dft", "known_error": "On oxides and halides with a U in our tests, it told rightly whether a magnet has a net moment or is an antiferromagnet in 158 of 184, missed measured ordered moments by 0.3 μB on average, and gave an order to 10 of 11 that really have none. Its competing phases and elements may have used any of our builds. Put on one zero, their energies agreed within 0.13 meV per atom in nine of ten, but about one magnetic run in fifty ended in another state."}, "notes": ["The moments are spins alone, and a site's is that within a sphere whose radius is about 0.4 of its atom's shortest bond.", "A label such as Mn1 counts that element's sites, in the structure's order.", "The values with spin–orbit coupling rest on a further run, with no atom moved and the spins started along c. All the others leave it out.", "In our tests on oxides, the gap in r²SCAN with a U missed measured ones by 0.5 eV on average, and was about as often too wide as too narrow."], "caution": "Some of these results are doubtful; see the notes after them.", "structure": {"cell": {"a": 10.165, "b": 5.627, "c": 5.558, "beta": 91.45}, "sites": [["Mn", "4g", 0, 0.2591, 0], ["Mn", "4i", 0.283, 0, 0.443], ["Sn", "2c", 0, 0, 0.5], ["O", "4i", -0.0836, 0, 0.1664], ["O", "4i", 0.5901, 0, 0.84], ["O", "8j", 0.1425, 0.233, 0.3773]], "relaxed_in": "r²SCAN+U (U = 1.7 eV on Mn)", "starting_structure": "a calculated one from the Alexandria database"}, "values": {"magnetic_order": "antiferromagnetic", "kind_of_order_is_decided_in_this_method": true, "net_moment_μB_per_formula_unit": 0.0, "site_moments_μB": {"Mn1": [3.24, -3.24], "Mn2": [3.37, -3.37], "O2": [0.05, -0.05], "O3": [0.04, -0.04, 0.0]}, "with_spin_orbit": {"sizes_of_spin_moments_μB": {"Mn": {"from": 3.24, "to": 3.36}}}, "without_it_on_the_same_k_points": {"sizes_of_spin_moments_μB": {"Mn": {"from": 3.24, "to": 3.37}}}, "list_of_orders": [{"order": "the ground state's order (spins opposed in all of the Mn1–Mn1 pairs at 2.75 Å, all at 2.91 Å, all of the Mn2–Mn2 pairs at 2.98 Å, half of the Mn1–Mn2 pairs at 3.62 Å, all of the Mn2–Mn2 pairs at 4.42 Å and none of the Mn1–Mn1 pairs at 5.54 Å)", "energy_meV_per_magnetic_atom": -31}, {"order": "spins opposed in all of the Mn1–Mn1 pairs at 2.75 Å, all at 2.91 Å, all of the Mn2–Mn2 pairs at 2.98 Å, half of the Mn1–Mn2 pairs at 3.62 Å, none of the Mn2–Mn2 pairs at 4.42 Å and all of the Mn1–Mn1 pairs at 5.54 Å", "energy_meV_per_magnetic_atom": -31}, {"order": "spins opposed in all of the Mn1–Mn1 pairs at 2.75 Å, none at 2.91 Å, half of the Mn2–Mn2 pairs at 2.98 Å, half of the Mn1–Mn2 pairs at 3.62 Å, none of the Mn2–Mn2 pairs at 4.42 Å and all of the Mn1–Mn1 pairs at 5.54 Å", "energy_meV_per_magnetic_atom": -25}, {"order": "parallel spins", "energy_meV_per_magnetic_atom": 0}]}, "ground_state": {"method": "r²SCAN+U", "program": "dft", "energy_above_hull_meV_per_atom": 92}, "notes_on_the_results": {"notes": ["By their coarse meshes of k-points, the list's energies can be several meV off.", "The crystal's relaxation moved far from the starting structure.", "Spins are opposed in all of the Mn1–Mn1 pairs at 2.71 Å and in all at 2.92 Å. The spins form alternating (110) layers, 2.2 to 2.7 Å apart.", "This is the lowest state found from 27 collinear starts. The list's distances and energies, per Mn, are from rougher runs with fewer k-points, on the structure relaxed from parallel spins. With the two compared states relaxed and with the full k-points, this state lies 35 meV per Mn below parallel spins. The list leaves out further states, from −24 up.", "In its magnetic order, a distortion strains the crystal by up to 0.2%, which is averaged out in the structure that is given.", "The electrons with a U may settle in several states, and this is the lowest that a search found in this cell."]}}